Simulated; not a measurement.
{"formula": "SrRhPdGa2", "space_group": "I-4m2", "property": "optical response and colour of a metal", "method": {"name": "r²SCAN", "program": "dft", "known_error": "In our tests on 21 metals, its reflectance near 633 nm missed the measured one by 4 percentage points in the median, but by 19 to 28 in copper, TiN and AuAl₂, and in an earlier test by 38 in VN."}, "notes": ["The spectrum is that of independent particles, without local fields or spin–orbit coupling. The free electrons' damping isn't calculated, but taken as 0.1 eV. The transitions between bands are smeared by 0.1 eV, and their lifetimes, which would smooth peaks and dips, are left out.", "A reflectance is a flat surface's at normal incidence, and the colour is that of its mirror reflection in daylight. They and ε are means over polarisations. The film is free-standing and has that mean ε, and the sunlight is AM1.5G. The sphere is far smaller than the wavelength, and a value for a range is a mean over photon energy.", "The lowest plasmon is taken as the first energy at which ε₁ rises through zero with an ε₂ under 2, or under 5 if that zero is sharp. The strongest peak of energy loss can lie far higher. Over 8 eV ε₁ often grazes zero, so the plasmon can be many eV wide, and another zero could have counted. Its energy hasn't been tested against measurement."], "values": {"unscreened_plasma_energy_of_free_electrons_eV": 4.49, "least_unscreened_plasma_energy_over_polarisations_eV": 3.96, "polarisation_of_plasmon_and_onset": "along c", "lowest_plasmon_eV": 12.28, "interband_onset_eV": null, "reflectance_percent": {"450 nm": 48, "550 nm": 62, "633 nm": 63, "650 nm": 62}, "permittivity_at_633_nm": {"ε1": -8.9, "ε2": 20}, "interband_ε2": {"0.5 eV": 28, "0.75 eV": 32, "1 eV": 31, "1.25 eV": 21, "1.5 eV": 23, "2 eV": 19, "3 eV": 7.6, "5 eV": 4.5}, "plasmonic_quality_−ε1/ε2_at_633_nm": 0.44, "colour_CIELAB": {"L*": 82, "a*": -1, "b*": 11, "C*": 11}, "sunlight_absorbed_by_an_opaque_piece_percent": 39, "daylight_through_a_10_nm_film_percent": 31, "width_of_hyperbolic_range_eV": 0.0, "absorption_of_a_small_sphere_in_water_um2_per_um3": {"400 to 700 nm": 24, "700 to 1350 nm": 6.0}, "mean_interband_ε2_from_800_to_2500_nm": 27}, "structure": {"cell": {"a": 4.252, "c": 10.811}, "sites": [["Sr", "2a", 0, 0, 0], ["Rh", "2c", 0, 0.5, 0.25], ["Pd", "2d", 0, 0.5, 0.75], ["Ga", "4e", 0, 0, 0.3689]], "relaxed_in": "r²SCAN", "starting_structure": "a calculated one from the Alexandria database"}, "ground_state": {"method": "r²SCAN", "program": "dft", "energy_above_hull_meV_per_atom": 20, "magnetic_order": "none"}, "notes_on_the_results": {"notes": ["The free electrons' plasma energy is 4.49 eV (4.0 across c and 5.4 along c). The plasmon is given for light polarised along c, where the crystal conducts best. That polarisation's ε₁ first rises through zero at 2.92 eV, but with an ε₂ of 5.8 that is too damped to count as a plasmon. The lowest zero that is sharp, or has little loss, is the plasmon at 12.28 eV.", "Up to 8 eV, the mean ε₂ of the transitions between bands has a local peak of 37 at 0.9 eV. For light polarised along c, the ε₂ of the transitions between bands is already over 1 at 0.3 eV, the lowest energy that is looked at, so no onset is given. A clear window, in which it stays under 1 just above the plasmon, is looked for only where the plasmon lies under 5 eV.", "At 633 nm, depending on the polarisation, it reflects 66% across c and 57% along c, a contrast of 9 points.", "Between 0.5 and 5 eV, a small sphere of it in water absorbs with its most prominent peak at 4.70 eV, where its cross-section for each volume is 89 μm² per μm³ and ε is −1.5 + 3.4i for the polarisation that absorbs most. The sphere's plasmon needs ε₁ near −3.5 and a small ε₂.", "From 5.24 eV to 7.46 eV, ε₁ is negative for one polarisation and positive for another, and that is the widest of several such stretches. But to count as hyperbolic it has to be larger in size than ε₂ in both, and no such range is 0.05 eV wide. Within that stretch it comes nearest at 5.76 eV, where ε is 1.3 + 3.1i across c and −1.6 + 5.0i along c."]}, "run_times": {"this_property": ["r²SCAN single point with independent-particle optics (5 atoms, 576 k-points, 81 bands, k·p interpolation between the k-points): 72 s on 4 vCPUs (AMD EPYC)."]}}